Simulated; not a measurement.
{"material": "Al₀.₆₂₅Ga₀.₃₇₅N/In₀.₂₅Ga₀.₇₅N on GaN(0001)", "family": "junctions of wurtzite nitrides and oxides", "design": {"substrate": "GaN", "face": "0001", "first": "Al0.625Ga0.375N", "second": "In0.25Ga0.75N"}, "junction": "Al₀.₆₂₅Ga₀.₃₇₅N/In₀.₂₅Ga₀.₇₅N on GaN(0001)", "substrate": "GaN", "face": "0001", "method": "VASP. Each layer is strained to the substrate's lattice and relaxed in r²SCAN+rVV10. Its band edges are HSE06's, plus the shift that spin–orbit coupling gives the valence edge in r²SCAN. A superlattice of the two, relaxed in r²SCAN, lines them up. An alloy's conduction edge is the centre of its lowest unfolded valley.", "check_against_measurements": {"summary": "Against ten measured wurtzite junctions, all with GaN or ZnO as one side, changes in the barrier for holes were worse than predicting none. That comes from ScAlN on GaN, which missed a second-hand value (Jin et al., 2020, as quoted by Lonergan et al., 2026) by 0.79 eV. Our DFT code gives the same barrier within 0.01, and the cause is unchecked. Scandium was left out of these rules after that was seen. The other nine missed by 0.07 on average, where their measured barriers average only 0.11 and none is over 0.25, so they miss the bar too. Of four barriers for electrons, two came out at about half the measured value, and one at over twice it. Larger barriers are unchecked, and the gaps weren't scored.", "properties": {"barrier for electrons": {"bar": "missed, with only four measured junctions against the six needed, which were 0.18 eV off on barriers that average 0.33", "least_change_taken_as_resolved": "0.35 eV"}, "barrier for holes": {"bar": "missed, with an error in a change of 0.25 eV, or 0.09 without one junction with scandium, where predicting no change has 0.17 and the bar is half of that", "least_change_taken_as_resolved": "0.35 eV"}}, "failed": {"barrier for holes, counting one junction with scandium, which was then left out of the family": "an error in a change of 0.25 eV, against a bar of 0.09 and 0.17 for predicting no change"}}, "limits": "The atoms are at rest and the interfaces abrupt. Each layer is taken as coherent and uniform, whether or not it could be grown so. This method's gaps are mostly too small, by up to about 0.3 eV in cubic III–V compounds, 0.5 in cubic II–VI ones and 0.9 in ZnO, so it can close a narrow gap that is really open. On this polar face the layers' polarisation gives them fields. The barriers are the steps at the interfaces, without those. An alloy's small cell can split its top valence bands without any strain, which lifts its valence edge. The small cell also mixes the valleys, so the conduction edge can lie 0.3 eV above the cell's lowest level, and is then uncertain by about 0.1. The line-up is the mean over two cuts of the alloy's cell, of which the first is shown.", "definition": "A barrier is the step in energy that a carrier meets in passing from the first layer into the second, as the mean of the superlattice's two interfaces. For electrons it is the second layer's conduction edge less the first's, and for holes the first layer's valence edge less the second's.", "barriers_eV": {"HSE06": {"electrons": -1.373, "holes": -0.646}, "HSE06 with spin–orbit coupling": {"electrons": -1.373, "holes": -0.642}}, "alignment_as_calculated": "of type I, with both carriers in the second layer", "fields_along_0001_in_the_superlattices_layers_MV_per_cm": [6.4, -5.2], "first_layer": {"material": "Al0.625Ga0.375N", "cell": "one special quasirandom structure of 32 atoms", "unstrained_a_by_Vegards_law_A": 3.132, "mean_strain_in_plane_percent": 1.6, "strain_along_growth_axis_percent": -0.67, "mean_tensile_stress_in_plane_GPa": 7.4, "mean_bond_lengths_A": {"Al–N": 1.909, "Ga–N": 1.958}, "band_gap_eV": {"HSE06": 4.31, "HSE06 with spin–orbit coupling": 4.31}, "HSE06_valleys_above_conduction_edge_eV": {"Γ": [0.0], "U": [1.48, 1.5, 1.48], "K": [2.02], "M": [2.07, 2.17, 2.07]}, "r2SCAN_splitting_of_top_two_valence_bands_by_strain_and_the_cells_low_symmetry_eV": 0.2, "structure_before_relaxing": {"cell_A": [[6.364, 0.0, 0.0], [-3.182, 5.511, 0.0], [0.0, 0.0, 10.002]], "symbols": ["Al", "N", "Al", "N", "Al", "N", "Ga", "N", "Al", "N", "Ga", "N", "Ga", "N", "Al", "N", "Al", "N", "Al", "N", "Al", "N", "Ga", "N", "Al", "N", "Ga", "N", "Ga", "N", "Al", "N"], "positions_A": [[0.0, 1.837, 1.25], [0.0, 1.837, 3.126], [1.591, 0.919, 3.751], [1.591, 0.919, 0.625], [0.0, 1.837, 6.252], [0.0, 1.837, 8.127], [1.591, 0.919, 8.752], [1.591, 0.919, 5.626], [-1.591, 4.593, 1.25], [-1.591, 4.593, 3.126], [0.0, 3.674, 3.751], [0.0, 3.674, 0.625], [-1.591, 4.593, 6.252], [-1.591, 4.593, 8.127], [0.0, 3.674, 8.752], [0.0, 3.674, 5.626], [3.182, 1.837, 1.25], [3.182, 1.837, 3.126], [4.773, 0.919, 3.751], [4.773, 0.919, 0.625], [3.182, 1.837, 6.252], [3.182, 1.837, 8.127], [4.773, 0.919, 8.752], [4.773, 0.919, 5.626], [1.591, 4.593, 1.25], [1.591, 4.593, 3.126], [3.182, 3.674, 3.751], [3.182, 3.674, 0.625], [1.591, 4.593, 6.252], [1.591, 4.593, 8.127], [3.182, 3.674, 8.752], [3.182, 3.674, 5.626]]}, "structure_after_relaxing": {"cell_A": [[6.364, 0.0, 0.0], [-3.182, 5.511, 0.0], [0.0, 0.0, 10.031]], "symbols": ["Al", "N", "Al", "N", "Al", "N", "Ga", "N", "Al", "N", "Ga", "N", "Ga", "N", "Al", "N", "Al", "N", "Al", "N", "Al", "N", "Ga", "N", "Al", "N", "Ga", "N", "Ga", "N", "Al", "N"], "positions_A": [[0.0, 1.837, 1.245], [0.0, 1.796, 3.141], [1.591, 0.921, 3.728], [1.591, 0.924, 0.697], [-0.0, 1.832, 6.235], [-0.0, 1.876, 8.135], [1.591, 0.928, 8.77], [1.591, 0.957, 5.64], [-1.591, 4.59, 1.218], [-1.591, 4.634, 3.114], [-0.0, 3.675, 3.722], [0.0, 3.665, 0.653], [-1.591, 4.598, 6.261], [-1.591, 4.555, 8.224], [0.0, 3.667, 8.777], [0.0, 3.638, 5.671], [3.182, 1.837, 1.245], [3.182, 1.796, 3.141], [4.773, 0.921, 3.727], [4.773, 0.924, 0.697], [3.182, 1.832, 6.235], [3.182, 1.876, 8.135], [4.773, 0.928, 8.77], [4.773, 0.957, 5.64], [1.591, 4.59, 1.218], [1.591, 4.634, 3.114], [3.182, 3.675, 3.722], [3.182, 3.665, 0.653], [1.591, 4.598, 6.261], [1.591, 4.555, 8.224], [3.182, 3.667, 8.777], [3.182, 3.638, 5.671]]}}, "second_layer": {"material": "In0.25Ga0.75N", "cell": "one special quasirandom structure of 32 atoms", "unstrained_a_by_Vegards_law_A": 3.272, "mean_strain_in_plane_percent": -2.75, "strain_along_growth_axis_percent": 1.76, "mean_tensile_stress_in_plane_GPa": -11.3, "mean_bond_lengths_A": {"Ga–N": 1.941, "In–N": 2.091}, "band_gap_eV": {"HSE06": 2.291, "HSE06 with spin–orbit coupling": 2.295}, "HSE06_valleys_above_conduction_edge_eV": {"Γ": [0.0], "U": [2.46, 2.48, 2.5], "K": [3.32], "M": [3.79, 3.77, 3.75]}, "r2SCAN_splitting_of_top_two_valence_bands_by_strain_and_the_cells_low_symmetry_eV": 0.06, "structure_before_relaxing": {"cell_A": [[6.364, 0.0, 0.0], [-3.182, 5.511, 0.0], [0.0, 0.0, 10.807]], "symbols": ["In", "N", "Ga", "N", "Ga", "N", "Ga", "N", "Ga", "N", "In", "N", "Ga", "N", "Ga", "N", "Ga", "N", "Ga", "N", "In", "N", "Ga", "N", "Ga", "N", "Ga", "N", "In", "N", "Ga", "N"], "positions_A": [[0.0, 1.837, 1.351], [0.0, 1.837, 3.377], [1.591, 0.919, 4.053], [1.591, 0.919, 0.675], [0.0, 1.837, 6.755], [0.0, 1.837, 8.781], [1.591, 0.919, 9.456], [1.591, 0.919, 6.079], [-1.591, 4.593, 1.351], [-1.591, 4.593, 3.377], [0.0, 3.674, 4.053], [0.0, 3.674, 0.675], [-1.591, 4.593, 6.755], [-1.591, 4.593, 8.781], [0.0, 3.674, 9.456], [0.0, 3.674, 6.079], [3.182, 1.837, 1.351], [3.182, 1.837, 3.377], [4.773, 0.919, 4.053], [4.773, 0.919, 0.675], [3.182, 1.837, 6.755], [3.182, 1.837, 8.781], [4.773, 0.919, 9.456], [4.773, 0.919, 6.079], [1.591, 4.593, 1.351], [1.591, 4.593, 3.377], [3.182, 3.674, 4.053], [3.182, 3.674, 0.675], [1.591, 4.593, 6.755], [1.591, 4.593, 8.781], [3.182, 3.674, 9.456], [3.182, 3.674, 6.079]]}, "structure_after_relaxing": {"cell_A": [[6.364, 0.0, 0.0], [-3.182, 5.511, 0.0], [0.0, 0.0, 10.816]], "symbols": ["In", "N", "Ga", "N", "Ga", "N", "Ga", "N", "Ga", "N", "In", "N", "Ga", "N", "Ga", "N", "Ga", "N", "Ga", "N", "In", "N", "Ga", "N", "Ga", "N", "Ga", "N", "In", "N", "Ga", "N"], "positions_A": [[0.011, 1.839, 1.371], [0.015, 1.752, 3.454], [1.587, 0.896, 4.066], [1.681, 0.868, 0.589], [-0.005, 1.801, 6.788], [-0.013, 1.817, 8.795], [1.587, 0.901, 9.476], [1.512, 0.854, 6.037], [-1.591, 4.611, 1.321], [-1.661, 4.658, 3.257], [-0.009, 3.709, 4.134], [-0.014, 3.78, 0.599], [-1.618, 4.591, 6.794], [-1.625, 4.585, 8.777], [-0.028, 3.674, 9.468], [-0.079, 3.624, 6.241], [3.17, 1.821, 1.355], [3.172, 1.826, 3.349], [4.78, 0.911, 4.021], [4.679, 0.882, 0.64], [3.192, 1.852, 6.786], [3.179, 1.849, 8.911], [4.761, 0.922, 9.535], [4.866, 0.959, 5.95], [1.581, 4.603, 1.314], [1.665, 4.644, 3.268], [3.195, 3.693, 3.955], [3.185, 3.666, 0.703], [1.65, 4.601, 6.854], [1.603, 4.588, 8.963], [3.192, 3.671, 9.57], [3.291, 3.734, 5.893]]}}, "superlattice_before_relaxing": {"cell_A": [[6.364, 0.0, 0.0], [-3.182, 5.511, 0.0], [0.0, 0.0, 31.269]], "symbols": ["Al", "N", "Al", "N", "Al", "N", "Ga", "N", "Al", "N", "Ga", "N", "Ga", "N", "Al", "N", "Al", "N", "Al", "N", "Al", "N", "Ga", "N", "Al", "N", "Ga", "N", "Ga", "N", "Al", "N", "Al", "N", "Al", "N", "Al", "N", "Ga", "N", "Al", "N", "Al", "N", "Al", "N", "Ga", "N", "In", "N", "Ga", "N", "Ga", "N", "Ga", "N", "Ga", "N", "In", "N", "Ga", "N", "Ga", "N", "Ga", "N", "Ga", "N", "In", "N", "Ga", "N", "Ga", "N", "Ga", "N", "In", "N", "Ga", "N", "In", "N", "Ga", "N", "Ga", "N", "In", "N", "Ga", "N", "Ga", "N", "Ga", "N", "Ga", "N"], "positions_A": [[0.0, 1.837, 1.245], [0.0, 1.796, 3.141], [1.591, 0.921, 3.728], [1.591, 0.924, 0.697], [0.0, 1.832, 6.235], [-0.0, 1.876, 8.135], [1.591, 0.928, 8.77], [1.591, 0.957, 5.64], [-1.591, 4.59, 1.218], [-1.591, 4.634, 3.114], [-0.0, 3.675, 3.722], [0.0, 3.665, 0.653], [-1.591, 4.598, 6.261], [-1.591, 4.555, 8.224], [0.0, 3.667, 8.777], [0.0, 3.638, 5.671], [3.182, 1.837, 1.245], [3.182, 1.796, 3.141], [4.773, 0.921, 3.727], [4.773, 0.924, 0.697], [3.182, 1.832, 6.235], [3.182, 1.876, 8.135], [4.773, 0.928, 8.77], [4.773, 0.957, 5.64], [1.591, 4.59, 1.218], [1.591, 4.634, 3.114], [3.182, 3.675, 3.722], [3.182, 3.665, 0.653], [1.591, 4.598, 6.261], [1.591, 4.555, 8.224], [3.182, 3.667, 8.777], [3.182, 3.638, 5.671], [0.0, 1.837, 11.276], [0.0, 1.796, 13.172], [1.591, 0.921, 13.758], [1.591, 0.924, 10.727], [-1.591, 4.59, 11.249], [-1.591, 4.634, 13.144], [-0.0, 3.675, 13.753], [0.0, 3.665, 10.684], [3.182, 1.837, 11.276], [3.182, 1.796, 13.172], [4.773, 0.921, 13.758], [4.773, 0.924, 10.727], [1.591, 4.59, 11.249], [1.591, 4.634, 13.144], [3.182, 3.675, 13.753], [3.182, 3.665, 10.684], [0.011, 1.839, 16.417], [0.015, 1.752, 18.5], [1.587, 0.896, 19.112], [1.681, 0.868, 15.635], [-0.005, 1.801, 21.834], [-0.013, 1.817, 23.841], [1.587, 0.901, 24.522], [1.512, 0.854, 21.083], [-1.591, 4.611, 16.367], [-1.661, 4.658, 18.303], [-0.009, 3.709, 19.18], [-0.014, 3.78, 15.645], [-1.618, 4.591, 21.84], [-1.625, 4.585, 23.823], [-0.028, 3.674, 24.514], [-0.079, 3.624, 21.287], [3.17, 1.821, 16.401], [3.172, 1.826, 18.395], [4.78, 0.911, 19.067], [4.679, 0.882, 15.686], [3.192, 1.852, 21.832], [3.179, 1.849, 23.957], [4.761, 0.922, 24.581], [4.866, 0.959, 20.996], [1.581, 4.603, 16.36], [1.665, 4.644, 18.314], [3.195, 3.693, 19.001], [3.185, 3.666, 15.749], [1.65, 4.601, 21.9], [1.603, 4.588, 24.009], [3.192, 3.671, 24.616], [3.291, 3.734, 20.939], [0.011, 1.839, 27.233], [0.015, 1.752, 29.316], [1.587, 0.896, 29.928], [1.681, 0.868, 26.451], [-1.591, 4.611, 27.183], [-1.661, 4.658, 29.118], [-0.009, 3.709, 29.995], [-0.014, 3.78, 26.461], [3.17, 1.821, 27.216], [3.172, 1.826, 29.21], [4.78, 0.911, 29.883], [4.679, 0.882, 26.501], [1.581, 4.603, 27.175], [1.665, 4.644, 29.129], [3.195, 3.693, 29.817], [3.185, 3.666, 26.565]]}, "superlattice_after_relaxing": {"cell_A": [[6.364, 0.0, 0.0], [-3.182, 5.511, 0.0], [0.0, 0.0, 31.269]], "symbols": ["Al", "N", "Al", "N", "Al", "N", "Ga", "N", "Al", "N", "Ga", "N", "Ga", "N", "Al", "N", "Al", "N", "Al", "N", "Al", "N", "Ga", "N", "Al", "N", "Ga", "N", "Ga", "N", "Al", "N", "Al", "N", "Al", "N", "Al", "N", "Ga", "N", "Al", "N", "Al", "N", "Al", "N", "Ga", "N", "In", "N", "Ga", "N", "Ga", "N", "Ga", "N", "Ga", "N", "In", "N", "Ga", "N", "Ga", "N", "Ga", "N", "Ga", "N", "In", "N", "Ga", "N", "Ga", "N", "Ga", "N", "In", "N", "Ga", "N", "In", "N", "Ga", "N", "Ga", "N", "In", "N", "Ga", "N", "Ga", "N", "Ga", "N", "Ga", "N"], "positions_A": [[-0.008, 1.806, 1.222], [-0.005, 1.774, 3.115], [1.587, 0.92, 3.729], [1.592, 0.901, 0.621], [-0.002, 1.834, 6.235], [0.001, 1.881, 8.126], [1.59, 0.932, 8.777], [1.591, 0.96, 5.629], [-1.612, 4.592, 1.238], [-1.609, 4.636, 3.115], [-0.004, 3.666, 3.698], [-0.007, 3.668, 0.794], [-1.589, 4.597, 6.26], [-1.588, 4.557, 8.213], [0.001, 3.669, 8.785], [-0.002, 3.635, 5.647], [3.176, 1.826, 1.198], [3.178, 1.79, 3.1], [4.768, 0.919, 3.729], [4.757, 0.901, 0.618], [3.18, 1.831, 6.242], [3.183, 1.877, 8.13], [4.777, 0.932, 8.776], [4.769, 0.959, 5.629], [1.597, 4.593, 1.237], [1.6, 4.637, 3.115], [3.177, 3.664, 3.731], [3.174, 3.669, 0.599], [1.586, 4.597, 6.26], [1.59, 4.557, 8.213], [3.183, 3.67, 8.776], [3.18, 3.634, 5.667], [0.004, 1.844, 11.297], [0.006, 1.805, 13.194], [1.617, 0.918, 13.75], [1.592, 0.929, 10.727], [-1.591, 4.59, 11.255], [-1.592, 4.63, 13.137], [0.008, 3.7, 13.774], [0.004, 3.669, 10.682], [3.187, 1.849, 11.273], [3.19, 1.813, 13.153], [4.761, 0.918, 13.757], [4.78, 0.929, 10.725], [1.599, 4.591, 11.255], [1.606, 4.632, 13.137], [3.188, 3.675, 13.791], [3.186, 3.672, 10.667], [0.014, 1.823, 16.393], [0.02, 1.754, 18.494], [1.593, 0.902, 19.106], [1.702, 0.876, 15.623], [0.0, 1.807, 21.835], [-0.013, 1.818, 23.857], [1.584, 0.899, 24.526], [1.511, 0.856, 21.092], [-1.584, 4.623, 16.364], [-1.659, 4.665, 18.312], [-0.002, 3.712, 19.162], [0.01, 3.789, 15.711], [-1.613, 4.592, 21.837], [-1.623, 4.585, 23.834], [-0.03, 3.673, 24.519], [-0.076, 3.625, 21.285], [3.188, 1.821, 16.391], [3.183, 1.83, 18.403], [4.789, 0.922, 19.074], [4.682, 0.875, 15.635], [3.192, 1.851, 21.832], [3.176, 1.845, 23.968], [4.76, 0.921, 24.576], [4.871, 0.965, 21.013], [1.601, 4.619, 16.377], [1.68, 4.658, 18.337], [3.204, 3.696, 19.002], [3.189, 3.671, 15.757], [1.652, 4.601, 21.894], [1.599, 4.586, 24.017], [3.191, 3.67, 24.607], [3.296, 3.733, 20.953], [-0.001, 1.829, 27.242], [-0.009, 1.734, 29.343], [1.593, 0.902, 29.919], [1.672, 0.862, 26.47], [-1.606, 4.604, 27.19], [-1.693, 4.651, 29.143], [-0.009, 3.712, 29.943], [-0.022, 3.775, 26.485], [3.166, 1.821, 27.208], [3.168, 1.83, 29.212], [4.749, 0.9, 29.908], [4.672, 0.877, 26.506], [1.581, 4.6, 27.168], [1.672, 4.648, 29.131], [3.17, 3.68, 29.856], [3.178, 3.663, 26.566]]}, "run_times": ["r²SCAN+rVV10 relaxation of a strained layer in VASP, 2 runs (32 atoms): 1,132 to 1,877 s each on 16 vCPUs (Intel Xeon).", "r²SCAN and HSE06 levels of a strained layer in VASP, 2 runs (32 atoms): 1,688 to 3,536 s each on 16 vCPUs (AMD EPYC).", "r²SCAN levels of a strained layer, without and with spin–orbit coupling, in VASP, 2 runs (32 atoms): 682 to 1,891 s each on 16 vCPUs (AMD EPYC, Intel Xeon).", "r²SCAN relaxation of the superlattice in VASP, 2 runs (96 atoms): 1,451 to 2,974 s each on 60 vCPUs (AMD EPYC)."]}